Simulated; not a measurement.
{"formula": "KLuW2O8", "space_group": "C2/c", "property": "the electronic and static permittivities, Born charges and optical vibrations at Γ", "method": {"name": "the dielectric response, starting from the crystal as relaxed in PBEsol", "program": "our DFT code", "run_in": "PBEsol", "as_run": ["Our DFT code calculated the response to a field and the vibrations at Γ by perturbation theory in PBEsol, for the relaxed crystal. The k-mesh may be coarse for the vibrations. It wasn't refined further, since a small error in their forces would change the static permittivity by under 4%."], "by_quantity": ["birefringence: PBEsol, of the electrons alone, at long wavelengths; in size", "refractive index: PBEsol, of the electrons alone, at long wavelengths"], "in_general": "Perturbation theory gives the electronic permittivity and, except in most magnets, the Born charges. Where it can't take the ground state's functional, another stands in. Harmonic vibrations give the ions' part. Against measurements, r²SCAN's electronic permittivity was typically 5% off (HSE06's 2%), at worst 31% high or 66% low, and the top frequency 3%. Across 120 crystals, r²SCAN's static permittivity was typically 4% off below 20, and 21% above. Our DFT code gives the electrons' response and force constants. A repeat uses VASP. Our own scripts take slopes where runs give only forces or Berry phases, impose symmetry and sum rules, find the modes, and apply Gonze and Lee's formulas."}, "caution": "Some of these results are doubtful; see the notes after them.", "values": {"electronic_permittivity": 4.54, "static_permittivity": 14.3, "refractive_index": 2.13, "birefringence": 0.118, "lowest_optical_vibration_at_Γ_in_cm⁻¹": 58, "highest_vibration_at_Γ_without_the_longitudinal_shift_in_cm⁻¹": 921, "highest_vibration_at_Γ_with_the_longitudinal_shift_in_cm⁻¹": 924}, "structure": {"cell": {"a": 10.63, "b": 10.245, "c": 7.441, "beta": 130.91}, "sites": [["K", "4e", 0, 0.2035, 0.25], ["Lu", "4e", 0, 0.7727, 0.25], ["W", "8f", 0.1982, 0.5002, 0.2342], ["O", "8f", 0.0207, 0.3898, 0.9668], ["O", "8f", 0.1263, 0.0875, 0.6885], ["O", "8f", 0.1923, 0.4259, 0.4478], ["O", "8f", 0.218, 0.1576, 0.1189]], "relaxed_in": "PBEsol", "starting_structure": "a measured one from the Crystallography Open Database"}, "notes_on_the_results": {"notes": ["Our DFT code calculated the response to a field and the vibrations at Γ by perturbation theory in PBEsol, for the relaxed crystal. The k-mesh may be coarse for the vibrations. It wasn't refined further, since a small error in their forces would change the static permittivity by under 4%.", "Electronic permittivity ε∞, with the ions held: 4.30 along b, and from 4.51 to 4.80 in the plane of a and c, with a mean of 4.54. Well below the gap and above the vibrations, the mean gives a refractive index of 2.130, and the birefringence is 0.118.", "Born charges in e, as means over directions, with their range over an element's sites: K +1.27, Lu +4.70, W +5.87, O −2.42 to −2.13.", "Static permittivity, with the ions free and the cell held: 12.6 along b, and from 12.8 to 17.4 in the plane of a and c, with a mean of 14.3. Of the 9.72 that the ions add to the mean, 1.70 comes from the vibration at 253 cm⁻¹ (kinetic energy 85% O and 14% W), 1.31 from that at 149 cm⁻¹ (37% K, 24% W, 23% Lu and 16% O) and 1.03 from that at 133 cm⁻¹ (56% K, 21% Lu and 15% W). The lowest vibration that adds 0.1 or more is at 99 cm⁻¹ (49% W and 37% Lu), and adds 0.12. The polar vibrations' mean frequency, weighted by what each adds and taken over inverse squares, is 182 cm⁻¹.", "Optical vibrations at Γ, without the longitudinal shift, run from 58 to 921 cm⁻¹, and number 69. The lowest one's kinetic energy is 56% Lu and 35% W, and the highest one's 97% O. With the field that a long polar wave brings, the highest frequency in any direction is 924 cm⁻¹."]}, "run_times": {"this_calculation": ["Our DFT code, PBEsol DFPT Γ-point phonons, permittivity and Born charges with their ground state (24 atoms, 3×3×3 k-mesh, further k-points of its own for the field's response): 69 s on 16 vCPUs (AMD EPYC)."]}}